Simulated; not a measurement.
{"formula": "Ag2Al5", "space_group": "R-3m", "property": "electron–phonon coupling and superconductivity", "method": {"name": "Harmonic phonons and their coupling to the electrons by linear response in r²SCAN, without spin–orbit coupling, and then the isotropic Eliashberg equations, with an assumed μ* of 0.13, the conventional value (arXiv:cond-mat/9604124), which we take at the phonons' root mean square energy", "program": "dft", "known_error": "In our tests on 39 superconductors it gave 0.3 to 5.5 times the measured transition temperature, and typically 1.3 times, on 20 its λ was typically 1.5 times the value inferred from experiment, and a few metals that hardly superconduct, or don't, got transitions of up to 12 K."}, "notes": ["The mesh of phonons stands for a supercell 12 Å wide. The electrons' smearing of 0.4 eV, with which the phonons were calculated, can hide a weak charge-density wave. For the sums over the Fermi surface, the phonons and their coupling were interpolated onto a much denser mesh.", "Our own script gets the gap at 0 K, which is Δ and not 2Δ, from the isotropic transition by Mitrović's fit, the coherence length from that gap, and the penetration depth from λ and the plasma energy, as means over directions for a crystal without defects."], "caution": "Some of these results are doubtful; see the notes after them.", "structure": {"cell": {"a": 2.901, "c": 46.973}, "sites": [["Ag", "6c", 0, 0, 0.4286], ["Al", "3a", 0, 0, 0], ["Al", "6c", 0, 0, 0.1428], ["Al", "6c", 0, 0, 0.2858]], "relaxed_in": "r²SCAN", "starting_structure": "a calculated one from the Alexandria database"}, "values": {"electron_phonon_coupling_lambda": 0.42, "lambda_by_the_element_that_moves": {"Ag": 0.11, "Al": 0.31}, "three_lowest_branches_share_of_lambda_percent": 19, "most_strongly_coupled_share_of_the_zone_that_gives_half_of_lambda_percent": 41, "superconducting_temperature_K": 0.49, "superconducting_temperature_at_other_mu_star_K": {"0.10": 1.1, "0.16": 0.17}, "superconducting_temperature_anisotropic_K": 0.57, "superconducting_temperature_by_mcmillans_formula_K": 0.61, "superconducting_temperature_by_allen_and_dynes_formula_K": 0.62, "superconducting_gap_meV": 0.074, "london_penetration_depth_nm": 29, "coherence_length_nm": 2100, "sommerfeld_coefficient_with_phonon_enhancement_mJ_per_K2_per_mol_of_formula_units": 8.0, "states_of_both_spins_at_fermi_level_per_eV_per_atom": 0.34, "plasma_energy_eV": 8.0, "root_mean_square_fermi_speed_1e6_m_per_s": 1.08, "coupling_weighted_logarithmic_mean_phonon_energy_meV": 20, "coupling_weighted_root_mean_square_phonon_energy_meV": 26, "lambda_times_mean_square_phonon_energy_meV2": 280, "phonon_energy_below_which_half_of_lambda_lies_meV": 24, "highest_phonon_energy_meV": 42}, "ground_state": {"method": "r²SCAN", "program": "dft", "energy_above_hull_meV_per_atom": 13, "magnetic_order": "none"}, "notes_on_the_results": {"notes": ["The anisotropic transition temperature is from equations that let the gap vary over the Fermi surface, and follow the density of states away from the Fermi level. At a quarter of that temperature, the middle 90% of the states at the Fermi level have gaps of 0.060 to 0.105 meV, a spread of 54% of their mean. With a transition under 1 K, that spread is unsure, and isn't among the values.", "With an eighth of the points on the mesh for the Fermi surface, λ comes out 2% higher, and the transition within 0.1 K. The full mesh's density of states is within 3% of the converged one. The phonons' own mesh wasn't refined. At q = (0, 0, 1.5) and q = (0.5, 0, 0.5) in the reciprocal axes of the cell that is given, where a distortion would double the primitive cell, the phonons are merely interpolated, so an instability there could be missed."]}, "run_times": {"this_property": ["r²SCAN single point, 2 runs (7 atoms): 6 s (100 k-points) and 17 s (968 k-points) on 4 vCPUs (Intel Xeon).", "r²SCAN relaxation (7 atoms, 338 k-points, 5 steps): 19 s on 4 vCPUs (Intel Xeon).", "r²SCAN relaxation (7 atoms, 968 k-points, 6 steps): 8 s on 16 vCPUs (Intel Xeon).", "r²SCAN DFPT electron–phonon coupling with its ground state, Boltzmann resistivity and Eliashberg equations (7 atoms, 432 k-points, 16-point q-mesh, 8,192-point fine k- and q-mesh): 25 min on 60 vCPUs (Intel Xeon).", "Together these used 25 vCPU-hours."]}}